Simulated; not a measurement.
{"formula": "Ba4PdP", "space_group": "C2/m", "property": "electric field gradients and quadrupole couplings", "method": {"name": "r²SCAN+rVV10", "program": "dft", "known_error": "These runs use the DFT code's usual PAW data, as the ground state did."}, "notes": ["The gradients are for atoms at rest. Vzz is the tensor's principal value of largest size. A coupling is the size of eQVzz/h, for the isotope's tabulated quadrupole moment Q (Stone, IAEA, INDC(NDS)-0833, 2021). A site's number counts its element's sites in the structure's order.", "The gradients are those of the magnetic state, whose order, uneven filling of the orbitals or slight distortion can give a site a gradient or an asymmetry that the structure's symmetry forbids. Where it makes a site's atoms differ, the largest is given. An NQR line leaves out the hyperfine field of that order, which would split it."], "caution": "Some of these results are doubtful; see the notes after them.", "values": {"sites": {"Ba1": {"Vzz_1e21_V_per_m2": 8.81, "asymmetry": 0.17, "Vzz_axis": "towards a neighbouring Pd", "isotope": "137Ba", "quadrupole_coupling_size_MHz": 50.3, "highest_NQR_line_MHz": 25.2}, "Ba2": {"Vzz_1e21_V_per_m2": -7.9, "asymmetry": 0.36, "Vzz_axis": "towards a neighbouring P", "isotope": "137Ba", "quadrupole_coupling_size_MHz": 45.1, "highest_NQR_line_MHz": 23.0}, "Pd": {"Vzz_1e21_V_per_m2": null}, "P": {"Vzz_1e21_V_per_m2": 0.85, "asymmetry": 0.72}}}, "structure": {"cell": {"a": 17.254, "b": 4.586, "c": 8.042, "beta": 115.85}, "sites": [["Ba", "4i", 0.109, 0, 0.7726], ["Ba", "4i", 0.3879, 0, 0.7204], ["Pd", "2a", 0, 0, 0], ["P", "2d", 0, 0.5, 0.5]], "relaxed_in": "r²SCAN+rVV10", "starting_structure": "a calculated one from the Alexandria database"}, "ground_state": {"method": "r²SCAN+rVV10", "program": "dft", "energy_above_hull_meV_per_atom": 57, "magnetic_order": "ferromagnetic", "kind_of_order_is_decided_in_this_method": false}, "notes_on_the_results": {"notes": ["In 10²¹ V/m², Vzz comes out as +4.18 (asymmetry 0.09) at Pd. That isn't given as a value, since it's what is left of large parts that cancel, on which our codes have disagreed.", "At P, a coarser mesh of k-points may change the gradient by up to a quarter, or by 0.04 × 10²¹ V/m² where it is small.", "The remaining notes are on the crystal's structure and ground state.", "The magnetic order is undecided, since no order with opposed spins was tried. DFT often gives a metal weak moments that the real one lacks, so this one's may not be real."]}, "run_times": {"this_property": ["r²SCAN+rVV10 single point with electric field gradients (6 atoms, 1,536 k-points, spin-polarised): 2.5 min on 16 vCPUs (Intel Xeon).", "r²SCAN+rVV10 single point with electric field gradients on a coarser k-mesh as a check (6 atoms, 648 k-points, spin-polarised): 1.7 min on 16 vCPUs (Intel Xeon).", "Together these used 68 vCPU-minutes."]}}